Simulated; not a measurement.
{"material": "amorphous Ta₀.₉Sc₀.₁O₂.₀₆N₀.₂₃ on GaN", "family": "amorphous insulators on GaN and silicon carbide", "design": {"channel": "GaN", "host": "Ta", "guest": "Sc", "share": 0.1, "nitrogen": 0.1}, "what": "one cell of amorphous Ta₀.₉Sc₀.₁O₂.₀₆N₀.₂₃", "formula": "Sc3Ta27N6O63", "method": "Quenched from the melt with the learned potential PET-MAD, which also gave the vibrations, and relaxed with its cell in r²SCAN (our DFT code). The gap with vibrations is from one snapshot, so its difference from the gap at rest is noisy. A gap is at Γ. It passes over one filled level for every 20 anions, and up to as many empty ones that are spread over fewer than ten atoms. The optical permittivity is from r²SCAN in VASP.", "check_against_measurements": {"summary": "Barriers for holes were compared with 18 photoemission values from three groups, mostly of simple oxides on GaN. A change of insulator within one group's values was 0.63 eV off, against 1.03 eV for predicting no change, but among the metal oxides alone it was hardly better than predicting no change. Barriers for electrons failed the same check (1.6 eV off, no better than no change), and oxynitrides, the interface's own dipole and the other properties are unchecked.", "properties": {"barrier for holes": {"bar": "missed, with an error in a change of 0.63 eV, where 0.5 was allowed and predicting no change gives 1.03", "least_change_taken_as_resolved": "0.65 eV"}}, "failed": {"barrier for electrons": "an error in a change of 1.63 eV, against a bar of 0.50 and 1.60 for predicting no change"}}, "known_limit": "Against 12 measured cases on GaN and SiC, ten of this method's conduction edges were within about 0.8 eV, as often high as low. MgO's was about 3 eV too low, and that of an oxide of Al and Ti 1.5 eV too high. So a change in the barrier for electrons between insulators was no better than predicting none.", "caveats": ["By our own rule, a cell is partly crystallised if its cations' strongest Bragg peak is over half a perfect crystal's. Glassy ones have 0.15 to 0.4 of it, and some lie between.", "The hybrid's gaps of these glasses can miss those of real films by about 2 eV either way. Silica's is 9.9 eV against a measured 8.9 (Afanas'ev and Stesmans, 2000), and MgO's barriers on GaN are 2.3 eV for holes and 0.1 for electrons, against a measured 1.2 and 2.8 (Supardan and colleagues, 2019)."], "quench_ps": 14.1, "partly_crystallised": false, "density_g_cm3": 7.136, "optical_permittivity_zz": 4.407, "gap_ev": {"r2scan": 3.3, "hse06": 4.2, "dielectric_dependent_pbe0": 4.769, "dielectric_dependent_pbe0_with_vibrations": 4.627}, "cations": {"Sc": {"anions_around": 6.0, "median_bond_angstrom": 2.165}, "Ta": {"anions_around": 5.815, "median_bond_angstrom": 1.971}}, "largest_force_left_ev_angstrom": 0.039, "structure_from_learned_potential": {"lattice_angstrom": [[11.244, 0.0, 0.0], [0.0, 11.244, 0.0], [0.0, 0.0, 11.244]], "sites_fractional": [["Sc", 0.9323, 0.5932, 0.4319], ["O", 0.8418, 0.5798, 0.1382], ["N", 0.8582, 0.0224, 0.0526], ["O", 0.9134, 0.7501, 0.5607], ["Ta", 0.6169, 0.834, 0.997], ["Ta", 0.2987, 0.8698, 0.5548], ["Ta", 0.3942, 0.8242, 0.2384], ["Ta", 0.9931, 0.1462, 0.7637], ["O", 0.4918, 0.4264, 0.6972], ["O", 0.2341, 0.3973, 0.1772], ["O", 0.6767, 0.9632, 0.6804], ["Ta", 0.2061, 0.4487, 0.5471], ["O", 0.1024, 0.0772, 0.1125], ["O", 0.3428, 0.5582, 0.534], ["O", 0.0138, 0.3083, 0.1422], ["Ta", 0.9246, 0.9053, 0.9472], ["Ta", 0.8753, 0.7308, 0.1897], ["N", 0.3169, 0.3791, 0.9456], ["Ta", 0.822, 0.2988, 0.5371], ["O", 0.702, 0.4121, 0.2332], ["O", 0.4748, 0.8212, 0.086], ["O", 0.0759, 0.0067, 0.3984], ["O", 0.928, 0.1706, 0.4852], ["O", 0.021, 0.6841, 0.2746], ["O", 0.4976, 0.1984, 0.4257], ["Ta", 0.4066, 0.5788, 0.6898], ["O", 0.174, 0.5977, 0.0332], ["O", 0.367, 0.6096, 0.8497], ["Ta", 0.2254, 0.5202, 0.898], ["Ta", 0.4084, 0.1503, 0.5519], ["Sc", 0.1541, 0.719, 0.1572], ["O", 0.4733, 0.4395, 0.3649], ["O", 0.8954, 0.1293, 0.2436], ["O", 0.5727, 0.6349, 0.6986], ["Ta", 0.1072, 0.3639, 0.2959], ["Ta", 0.8274, 0.8851, 0.6448], ["O", 0.3175, 0.8125, 0.408], ["Ta", 0.585, 0.3092, 0.7588], ["O", 0.5399, 0.8451, 0.843], ["N", 0.33, 0.6613, 0.2202], ["Ta", 0.3442, 0.4975, 0.2614], ["O", 0.7891, 0.6926, 0.3483], ["O", 0.0795, 0.4361, 0.8546], ["O", 0.9854, 0.792, 0.0605], ["O", 0.2324, 0.8858, 0.1705], ["O", 0.1891, 0.1926, 0.3103], ["Ta", 0.7187, 0.6081, 0.7982], ["O", 0.64, 0.8038, 0.5162], ["O", 0.8443, 0.4594, 0.5231], ["N", 0.956, 0.4485, 0.3024], ["O", 0.9214, 0.3002, 0.7008], ["O", 0.2961, 0.276, 0.5468], ["Ta", 0.564, 0.8369, 0.6746], ["O", 0.7351, 0.7596, 0.7167], ["O", 0.3356, 0.1543, 0.0915], ["Ta", 0.7158, 0.0921, 0.1487], ["Ta", 0.2488, 0.0685, 0.2037], ["O", 0.1544, 0.8133, 0.6143], ["O", 0.9545, 0.8352, 0.7702], ["O", 0.8656, 0.4354, 0.9877], ["O", 0.5509, 0.2695, 0.9203], ["N", 0.212, 0.4855, 0.373], ["O", 0.2581, 0.4704, 0.7117], ["O", 0.703, 0.255, 0.6506], ["O", 0.6939, 0.0043, 0.2912], ["O", 0.7092, 0.4345, 0.8014], ["Ta", 0.8559, 0.4094, 0.162], ["O", 0.1411, 0.6572, 0.8025], ["Ta", 0.9657, 0.1598, 0.0626], ["Sc", 0.132, 0.1574, 0.4943], ["O", 0.3833, 0.9998, 0.278], ["Ta", 0.4205, 0.2929, 0.0313], ["N", 0.8939, 0.5868, 0.7744], ["Ta", 0.9183, 0.0268, 0.3706], ["O", 0.0741, 0.566, 0.5702], ["O", 0.7976, 0.2436, 0.094], ["O", 0.4534, 0.9623, 0.6012], ["Ta", 0.7008, 0.8411, 0.3654], ["O", 0.0298, 0.0305, 0.8894], ["O", 0.885, 0.8841, 0.2851], ["Ta", 0.0334, 0.6974, 0.6905], ["O", 0.5819, 0.2001, 0.188], ["O", 0.6677, 0.6638, 0.9424], ["O", 0.7243, 0.7991, 0.1379], ["O", 0.6246, 0.0038, 0.041], ["O", 0.273, 0.0414, 0.52], ["O", 0.8077, 0.9496, 0.4834], ["O", 0.7711, 0.8702, 0.9091], ["Ta", 0.5808, 0.3205, 0.3081], ["O", 0.8934, 0.0395, 0.6902], ["O", 0.9624, 0.2407, 0.9093], ["Ta", 0.9191, 0.4239, 0.8345], ["O", 0.4654, 0.3971, 0.1553], ["O", 0.3962, 0.7576, 0.6485], ["O", 0.4807, 0.1863, 0.697], ["O", 0.5482, 0.8062, 0.3098], ["O", 0.7115, 0.2786, 0.4129], ["O", 0.0889, 0.3335, 0.4751], ["O", 0.1272, 0.1518, 0.6771]]}, "structure_after_r2scan": {"lattice_angstrom": [[11.199, 0.26, 0.145], [0.26, 11.115, 0.012], [0.145, 0.012, 11.435]], "sites_fractional": [["Sc", 0.9241, 0.5902, 0.4418], ["O", 0.8466, 0.5814, 0.136], ["N", 0.8626, 0.024, 0.0495], ["O", 0.9072, 0.7487, 0.5613], ["Ta", 0.6225, 0.8398, 0.9973], ["Ta", 0.2956, 0.8717, 0.5534], ["Ta", 0.4, 0.8231, 0.2413], ["Ta", 0.9963, 0.1369, 0.7628], ["O", 0.5018, 0.4288, 0.6849], ["O", 0.2183, 0.4148, 0.1742], ["O", 0.6666, 0.9686, 0.6792], ["Ta", 0.2074, 0.4455, 0.5478], ["O", 0.1039, 0.0783, 0.1101], ["O", 0.3327, 0.5656, 0.5371], ["O", 0.0085, 0.3067, 0.1485], ["Ta", 0.9238, 0.9024, 0.9431], ["Ta", 0.8836, 0.7311, 0.1893], ["N", 0.3236, 0.3742, 0.9427], ["Ta", 0.8264, 0.3006, 0.5439], ["O", 0.6983, 0.4158, 0.2389], ["O", 0.4818, 0.8221, 0.0902], ["O", 0.0811, 0.0017, 0.3918], ["O", 0.9311, 0.1687, 0.4831], ["O", 0.0321, 0.6841, 0.2619], ["O", 0.5029, 0.1954, 0.4336], ["Ta", 0.4056, 0.5785, 0.6842], ["O", 0.1851, 0.6049, 0.0231], ["O", 0.3659, 0.6068, 0.8424], ["Ta", 0.2275, 0.5172, 0.8921], ["Ta", 0.4106, 0.1465, 0.5563], ["Sc", 0.1613, 0.7264, 0.1471], ["O", 0.4692, 0.4409, 0.3632], ["O", 0.8863, 0.1202, 0.2476], ["O", 0.5703, 0.6405, 0.7004], ["Ta", 0.1052, 0.3698, 0.2983], ["Ta", 0.819, 0.8918, 0.6477], ["O", 0.3282, 0.8114, 0.4107], ["Ta", 0.5868, 0.3067, 0.7579], ["O", 0.5368, 0.8541, 0.8468], ["N", 0.3297, 0.6638, 0.2208], ["Ta", 0.3404, 0.497, 0.2555], ["O", 0.7913, 0.69, 0.3459], ["O", 0.0807, 0.4338, 0.8619], ["O", 0.9889, 0.7893, 0.0553], ["O", 0.2393, 0.8895, 0.1679], ["O", 0.1842, 0.1962, 0.3063], ["Ta", 0.7167, 0.6076, 0.7971], ["O", 0.6326, 0.8098, 0.5183], ["O", 0.8372, 0.4644, 0.5354], ["N", 0.9477, 0.4503, 0.3075], ["O", 0.9244, 0.2987, 0.705], ["O", 0.2914, 0.275, 0.5482], ["Ta", 0.5573, 0.8366, 0.6841], ["O", 0.7304, 0.7614, 0.7152], ["O", 0.3393, 0.1524, 0.0892], ["Ta", 0.7178, 0.0884, 0.1538], ["Ta", 0.2497, 0.0694, 0.1999], ["O", 0.1503, 0.813, 0.6088], ["O", 0.9475, 0.8344, 0.7652], ["O", 0.859, 0.4297, 0.989], ["O", 0.5604, 0.2641, 0.9185], ["N", 0.2183, 0.4761, 0.3776], ["O", 0.2625, 0.4641, 0.7094], ["O", 0.7096, 0.2479, 0.6547], ["O", 0.6851, 0.9998, 0.2929], ["O", 0.7063, 0.434, 0.8026], ["Ta", 0.8528, 0.4127, 0.1656], ["O", 0.1365, 0.653, 0.7966], ["Ta", 0.9643, 0.1628, 0.0637], ["Sc", 0.13, 0.1575, 0.4887], ["O", 0.3836, 0.9997, 0.2775], ["Ta", 0.4278, 0.2874, 0.0296], ["N", 0.8934, 0.5846, 0.7751], ["Ta", 0.9208, 0.0218, 0.3737], ["O", 0.0695, 0.5632, 0.5707], ["O", 0.7975, 0.2438, 0.1013], ["O", 0.4433, 0.966, 0.612], ["Ta", 0.6989, 0.8407, 0.3724], ["O", 0.0356, 0.0127, 0.8783], ["O", 0.8832, 0.8793, 0.29], ["Ta", 0.0317, 0.6983, 0.6859], ["O", 0.5863, 0.2036, 0.1977], ["O", 0.6681, 0.6683, 0.9405], ["O", 0.737, 0.8037, 0.123], ["O", 0.6243, 0.0106, 0.046], ["O", 0.2771, 0.0431, 0.5083], ["O", 0.8064, 0.9538, 0.4866], ["O", 0.7689, 0.8832, 0.8998], ["Ta", 0.5845, 0.3206, 0.3189], ["O", 0.8868, 0.0444, 0.6917], ["O", 0.972, 0.2327, 0.9094], ["Ta", 0.9212, 0.4215, 0.8391], ["O", 0.4573, 0.3945, 0.1524], ["O", 0.3938, 0.7613, 0.6506], ["O", 0.4788, 0.1918, 0.6974], ["O", 0.5555, 0.7974, 0.3061], ["O", 0.7134, 0.2879, 0.4248], ["O", 0.0823, 0.3375, 0.4776], ["O", 0.1268, 0.1366, 0.669]]}, "run_times": ["r²SCAN and HSE06 on the channel's crystal in our DFT code (4 atoms): 11 s on 16 vCPUs (Intel Xeon).", "melt, quench and vibrations of the glass with PET-MAD, 6 runs (99 atoms): 1,465 to 2,096 s each on 4 vCPUs (AMD EPYC, Intel Xeon).", "r²SCAN relaxation of the glass in our DFT code, 6 runs (99 atoms): 204 to 441 s each on 16 vCPUs (AMD EPYC, Intel Xeon).", "levels of the glass in our DFT code, once with HSE06 and twice with dielectric-dependent PBE0, 6 runs (99 atoms): 204 to 468 s each on 16 vCPUs (AMD EPYC, Intel Xeon).", "melt and quench of the insulator on the channel with PET-MAD, 10 runs (282 atoms): 781 to 1,865 s each on 16 vCPUs (AMD EPYC, Intel Xeon).", "r²SCAN relaxation of the stack in our DFT code, 10 runs (372 atoms): 482 to 1,042 s each on 16 vCPUs (AMD EPYC, Intel Xeon)."]}